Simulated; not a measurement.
{"formula": "La4CoSb2", "space_group": "I4/mmm", "property": "electric field gradients and quadrupole couplings", "method": {"name": "r²SCAN+rVV10", "program": "dft", "known_error": "In our tests on 74 crystals, 83 quadrupole couplings of various elements lay typically 10% from the measured ones, and within 25% four times in five, though small ones can be far off."}, "notes": ["The gradients are for atoms at rest. Vzz is the tensor's principal value of largest size. A coupling is the size of eQVzz/h, for the isotope's tabulated quadrupole moment Q (Stone, IAEA, INDC(NDS)-0833, 2021). A site's number counts its element's sites in the structure's order.", "Spin–orbit coupling is left out, which can move the gradients at and beside Sb. In our tests it moved some heavy elements' by next to nothing, and Bi's in Bi₂Se₃ by over half.", "The remaining notes are on the crystal's structure and ground state.", "r²SCAN puts the magnetic metals Cr, Fe and Co too low in energy beside many of their compounds, so one that has been made can seem unstable, most of all where that element is among its competing phases."], "caution": "Some of these results are doubtful; see the notes after them.", "values": {"sites": {"La1": {"Vzz_1e21_V_per_m2": 28.3, "asymmetry": 0.6, "isotope": "139La", "quadrupole_coupling_size_MHz": 141, "highest_NQR_line_MHz": 29.1}, "La2": {"Vzz_1e21_V_per_m2": -12.6, "asymmetry": 0.0, "isotope": "139La", "quadrupole_coupling_size_MHz": 63.0, "highest_NQR_line_MHz": 13.5}, "Co": {"Vzz_1e21_V_per_m2": -13.8, "asymmetry": 0.0, "isotope": "59Co", "quadrupole_coupling_size_MHz": 140, "highest_NQR_line_MHz": 29.9}, "Sb": {"Vzz_1e21_V_per_m2": -2.74, "asymmetry": 0.0, "Vzz_axis": "along c (towards a neighbouring La)", "isotope": "121Sb", "quadrupole_coupling_size_MHz": 36.0, "highest_NQR_line_MHz": 10.8}}}, "structure": {"cell": {"a": 4.936, "c": 17.649}, "sites": [["La", "4c", 0, 0.5, 0], ["La", "4e", 0, 0, 0.1717], ["Co", "2a", 0, 0, 0], ["Sb", "4e", 0, 0, 0.3583]], "relaxed_in": "r²SCAN+rVV10", "starting_structure": "a calculated one from the Alexandria database"}, "ground_state": {"method": "r²SCAN+rVV10", "program": "dft", "energy_above_hull_meV_per_atom": 47, "magnetic_order": "none"}, "notes_on_the_results": {"notes": ["By Löwdin's projections, Sb's p orbital along the axis of Vzz holds 1.30 electrons, and the two across it 1.31 each on average. These counts move charge from anions to cations, so they compare only between sites with like neighbours, and to about 0.03 electron. In our tests an imbalance of under 0.2 electron followed the gradient poorly.", "At La1, La2 and Co, a coarser mesh of k-points may change the gradient by up to a quarter, or by 0.04 × 10²¹ V/m² where it is small."]}, "run_times": {"this_property": ["r²SCAN+rVV10 single point with electric field gradients, 2 runs (7 atoms): 19 s (1,944 k-points) and 19 s (972 k-points) on 16 vCPUs (AMD EPYC).", "r²SCAN+rVV10 single point (7 atoms, 392 k-points): 32 s on 4 vCPUs (AMD EPYC).", "Together these used 12 vCPU-minutes."]}}